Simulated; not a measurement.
{"formula": "Hf3Zn2Ga2", "space_group": "Immm", "property": "Bader charges", "method": {"name": "r²SCAN, with Bader's analysis of the density", "program": "our DFT code", "known_error": "In our tests on over 100 crystals, our DFT code's and VASP's mean charges of an element differed by 0.01 e in the median, and by about 0.3 e at most, in perchlorates, where our DFT code's match a calculation with all the electrons."}, "notes": ["Sites are numbered by element in the order of the structure's list, and are given only where an element's atoms differ by 0.05 e or more.", "A Bader charge is not an oxidation state: in a salt it's usually smaller, and in an alloy it also counts how the atoms share the space.", "Our own script averages the atoms' charges, and gives any maximum of the density on a bond between two like atoms of a non-metal or metalloid to those atoms.", "Electrons between the atoms, as in an electride, count as an atom's unless the density has a maximum there.", "The values leave out spin–orbit coupling."], "values": {"mean_charges_e": {"Hf": 1.16, "Zn": -0.66, "Ga": -1.07}, "charges_of_unlike_sites_e": {"Hf1": 1.38, "Hf2": 1.05}, "mean_basin_volumes_Å3": {"Hf": 16.5, "Zn": 16.6, "Ga": 19.8}}, "structure": {"cell": {"a": 3.27, "b": 4.133, "c": 18.115}, "sites": [["Hf", "2a", 0, 0, 0], ["Hf", "4j", 0.5, 0, 0.2998], ["Zn", "4i", 0, 0, 0.4339], ["Ga", "4j", 0.5, 0, 0.1412]], "relaxed_in": "r²SCAN", "starting_structure": "a calculated one from the Alexandria database"}, "ground_state": {"method": "r²SCAN", "program": "our DFT code", "energy_above_hull_meV_per_atom": 36, "magnetic_order": "none"}, "run_times": {"this_property": ["Our DFT code, r²SCAN single point with Bader charges (7 atoms, 720 k-points): 44 s on 4 vCPUs (AMD EPYC)."]}}